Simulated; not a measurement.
{"formula": "Cu2HgGeSeS3", "space_group": "Cm", "property": "point defect", "of": {"defect": "La on Hg's site"}, "method": {"name": "HSE06 supercell at one k-point, with the atoms held where r²SCAN left them after a search in PBEsol, and corrected for its size", "program": "VASP 6.6.1, with our DFT code for the band gap and the permittivities, and pydefect 0.10.1 for the correction"}, "notes": ["Charges from +1 to −1 were calculated, in a supercell of 48 atoms whose images lie 10.3 Å apart. There, at one mean-value k-point, away from Γ, VASP relaxed nine defect structures with PBEsol, and then, with r²SCAN, the best at each charge that the defect held. A relaxation stops, often at its first step in the second functional, once it is predicted to gain under 4 meV more in the first or 8 meV in the second, and that gain is counted. One that runs out of steps may have up to 50 meV left. The size correction (after Kumagai and Oba) uses a static permittivity of 12.9 to 16.3 by axis, from our DFT code's perturbation theory with r²SCAN. That functional gives this crystal a direct gap of only 0.24 eV, so the permittivity is a rough one, from a coarse k-mesh that avoids the points of high symmetry.", "Where La has a partly filled d or f shell, its levels are less sure, since its structures and spins come from semilocal functionals, and a hybrid too can misplace such a shell.", "A shallow level's depth isn't the hybrid's own, since the model takes its mass and permittivity from the study in r²SCAN.", "The remaining notes are on the crystal's structure and ground state.", "r²SCAN puts Cu's and Ag's filled d levels too high, so such a compound's gap is typically 0.6 to 1.1 eV too narrow, and can close."], "caution": "Some of these results are doubtful; see the notes after them.", "structure": {"cell": {"a": 7.894, "b": 7.877, "c": 6.596, "beta": 126.21}, "sites": [["Cu", "4b", 0, 0.2351, 0], ["Hg", "2a", 0.4911, 0, 0.4839], ["Ge", "2a", 0.9815, 0, 0.4806], ["Se", "2a", 0.3548, 0, 0.7649], ["S", "2a", 0.8938, 0, 0.7505], ["S", "4b", 0.3546, 0.2751, 0.2156]], "relaxed_in": "r²SCAN", "starting_structure": "a calculated one from the Open Quantum Materials Database"}, "values": {"host_band_gap_eV": 0.94, "stable_charges": [1, 0], "transition_levels": [{"charges": "+1/0", "above_valence_band_eV": 0.94, "below_conduction_band_eV": 0.0, "kind": "shallow donor"}]}, "ground_state": {"method": "r²SCAN", "program": "our DFT code", "energy_above_hull_meV_per_atom": 24, "magnetic_order": "none"}, "notes_on_the_results": {"notes": ["VASP then ran HSE06 on two of the defect's structures and on the perfect cell, with the atoms held. Those are the states that were stable in r²SCAN or might become so, with any other spin that lay lowest in PBEsol but that neither of the two could hold, and the hybrid hasn't tested any other charge. The valence-band top is the perfect cell's highest level, moved by r²SCAN's step from its k-point to the true top, and the gap of 0.9 eV is HSE06's by our DFT code. These values leave out spin–orbit coupling, which hardly changes the ground state's gap.", "As the Fermi level rises through the gap, the defect's charge goes from +1 to 0. (+1/0) is shallow: no deeper state of its electron was found, and a hydrogen-like model with a calculated band mass of 0.11 free-electron masses binds it by under 0.01 eV. No negative state was found to be stable in the gap.", "Counting from the valence-band top, the study from r²SCAN's energies, in the same gap, has (+1/0) shallow, under 0.01 eV from the conduction-band bottom by a hydrogen-like model.", "At a charge of +1, it has 3 S at 2.73 to 2.83 Å, 2 Se at 3.03 to 3.39 Å and 2 Cu at 3.31 Å, where Hg had 3 S at 2.57 to 2.60 Å and 1 Se at 2.64 Å, and lies 0.8 Å off the site.", "In HSE06 some of the charge is in a band at a charge of 0, so that state is left out.", "These further numbers aren't settled. A state at a charge of 0 isn't counted, since some of the charge is in a band. If it is counted, then by HSE06's own states, at +1 and 0, (+1/0) lies 0.86 eV inside the conduction band. The energy of so spread an electron depends on the cell. At its one k-point, the perfect crystal's lowest empty level lies 1.01 eV above the conduction-band bottom, and the electron gains up to 0.13 eV by exchange with itself.", "With so narrow a gap in r²SCAN the bands are far from parabolic, so the band mass is rough, and so is a shallow level's depth. Only the nearest neighbours are listed, so longer bonds may be left out."], "on_the_method": {"known_error": "Twenty donors' levels were 0.13 eV from measured ones on average, but the eight deeper than 0.1 eV were 0.3 off and the worst 1.2."}}, "run_times": {"this_property": ["Our DFT code, r²SCAN single point (8 atoms, 60 k-points): 10 s on 4 vCPUs (AMD EPYC).", "Our DFT code, HSE06 single point with band energies, 2 runs (8 atoms, 100 k-points): 84 s (bands at 3 k-points) and 1.8 min (bands at 5 k-points) on 16 vCPUs (AMD EPYC).", "Our DFT code, HSE06 single point (8 atoms, 100 k-points): 56 s on 16 vCPUs (AMD EPYC).", "Our DFT code, r²SCAN single point with band energies (8 atoms, 128 k-points, bands at 4 k-points): 15 s on 4 vCPUs (AMD EPYC).", "Our DFT code, r²SCAN DFPT permittivity and Born charges with their ground state (8 atoms, 60 k-points): 2.8 min on 16 vCPUs (AMD EPYC).", "Our DFT code, r²SCAN DFPT Γ-point phonons with their ground state (8 atoms, 60 k-points): 13 min on 16 vCPUs (AMD EPYC).", "pydefect, finite-size charge corrections, 9 runs: 2 to 3 s each on 4 vCPUs, summing to 21 s.", "Its runs, timed or not, include those on the perfect crystal, and the semilocal search for the defect's structures."]}}